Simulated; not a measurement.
{"formula": "Y2Hf2O5S2", "space_group": "I4/mmm", "property": "lattice thermal conductivity", "of": {"temperature_K": 300}, "method": {"name": "harmonic phonons by finite displacements in r²SCAN", "program": "Our DFT code for the forces and phonopy 4.13 for the interpolation, with our own scripts for the force constants and sums", "known_error": "In our tests of r²SCAN, 11 of 136 crystals with a measured structure had an imaginary mode, and in 7 crystals whose lowest mode was at 20i to 73i cm⁻¹, VASP's lay within 9 cm⁻¹ of it."}, "notes": ["Wavevectors q are in the reciprocal axes of the conventional cell.", "The values leave out spin–orbit coupling.", "The remaining notes are on the crystal's structure and ground state.", "The gap in r²SCAN is typically 20 to 30% too narrow, by our tests."], "structure": {"cell": {"a": 3.91, "c": 23.669}, "sites": [["Y", "4e", 0, 0, 0.328], ["Hf", "4e", 0, 0, 0.0821], ["O", "2a", 0, 0, 0], ["O", "8g", 0, 0.5, 0.1071], ["S", "4e", 0, 0, 0.2073]], "relaxed_in": "r²SCAN", "starting_structure": "a calculated one from the Alexandria database"}, "values": {"conductivity_W_per_m_K": null}, "ground_state": {"method": "r²SCAN", "program": "our DFT code", "energy_above_hull_meV_per_atom": 26, "magnetic_order": "none"}, "notes_on_the_results": {"notes": ["No conductivity was calculated, since the Boltzmann equation needs every phonon to be real.", "There are imaginary modes at 1 of the 4 wavevectors that were calculated. The lowest calculated mode is 36i cm⁻¹ at q = (1/2, 1/2, 0). It has 100% of its kinetic energy on O, and moves the atoms mostly perpendicular to c. O moves furthest. So the crystal would distort at 0 K, unless zero-point motion prevents it. Heat can make such a structure stable, which harmonic phonons can't show."]}, "run_times": {"this_property": ["Our DFT code, r²SCAN single point (11 atoms, 200 k-points): 12 s on 4 vCPUs (AMD EPYC).", "Our DFT code, r²SCAN single point, 33 runs: from 13 s (11 atoms, 200 k-points) to 31 s (22 atoms, 100 k-points) on 16 vCPUs, summing to 12 min.", "Our DFT code, r²SCAN DFPT permittivity and Born charges with their ground state (11 atoms, 100 k-points, further k-points of its own for the field's response): 13 s on 16 vCPUs (AMD EPYC).", "phonopy, phonon spectrum and thermal properties from given force constants (11 atoms): 3 s on 4 vCPUs (AMD EPYC).", "phonopy, phonon density of states from given force constants (11 atoms): 2 s on 4 vCPUs (AMD EPYC).", "Together these used 3.2 vCPU-hours."]}}